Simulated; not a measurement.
{"formula": "Tl2GeOS2", "space_group": "P-1", "property": "band gap", "method": {"name": "HSE06, without phonons or spin–orbit coupling, but for the values that name the coupling", "program": "dft", "known_error": "In our tests on 56 compounds of Tl, Pb or Bi, HSE06 without spin–orbit coupling missed the measured gap by 0.5 eV on average, and was usually too wide."}, "notes": ["HSE06's band edges were sought on its k-mesh, at points where the ground state's bands lie at or near their edges, and where its own levels pointed to a narrower gap. So a place that symmetry doesn't fix is usually taken from those bands, and is only rough.", "The change that spin–orbit coupling makes to the gap is from HSE06 made self-consistent with it.", "In our tests on 16 gaps under 4 eV, HSE06 with the coupling was 0.2 eV narrower than measured on average, and it can be 1 eV narrower in an ionic crystal.", "Coordinates of k are in the reciprocal axes of the conventional cell."], "values": {"band_gap_eV": 2.77, "gap_type": "indirect", "valence_top_at": "zone-boundary point k = (0.5, 0.5, 0)", "conduction_bottom_at": "near k = (0.61, 0.27, 0.1)", "least_direct_gap_eV": 2.94, "least_direct_gap_at": "near k = (0.49, 0.24, 0.09)", "band_gap_with_spin_orbit_eV": 2.55, "least_direct_gap_with_spin_orbit_eV": 2.75}, "structure": {"cell": {"a": 6.617, "b": 6.961, "c": 7.521, "alpha": 85.87, "beta": 69.59, "gamma": 63.7}, "sites": [["Tl", "2i", 0.103, 0.0749, 0.1549], ["Tl", "2i", 0.2286, 0.3368, 0.6719], ["Ge", "2i", 0.421, 0.4616, 0.1794], ["O", "2i", 0.2975, 0.546, 0.9885], ["S", "2i", 0.2484, 0.7163, 0.4074], ["S", "2i", 0.5391, 0.854, 0.7408]], "relaxed_in": "r²SCAN+rVV10", "starting_structure": "a calculated one from the Open Quantum Materials Database"}, "ground_state": {"method": "r²SCAN+rVV10", "program": "dft", "energy_above_hull_meV_per_atom": 58, "band_gap_eV": 2.35, "band_gap_with_spin_orbit_eV": 2.15, "magnetic_order": "none"}, "run_times": {"this_property": ["HSE06 single point with band energies, 2 runs (12 atoms): 18 s (18 k-points, bands at 4 k-points) and 41 s (48 k-points, bands at 6 k-points) on 16 vCPUs (Intel Xeon).", "HSE06+SOC single point with band energies (12 atoms, 18 k-points, bands at 4 k-points): 2.0 min on 16 vCPUs (Intel Xeon).", "Together these used 47 vCPU-minutes."]}}